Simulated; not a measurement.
{"property": "core-level binding energies and their shifts (XPS)", "surface": "bare α-Al₂O₃(0001)", "species": "N2O (nitrous oxide), adsorbed whole. Its O is bonded to 1 Al of the surface.", "structure_from": "r²SCAN+rVV10 in our DFT code relaxed it, after a search with a learned potential. It's the lowest structure found in which the adsorbate stays whole, and its reactions, which may lead lower, weren't searched for. In that functional it lies at -0.70 eV from the clean slab and the free adsorbate.", "series": ["Core levels after adsorption of oxidants on bare α-Al₂O₃(0001), changing the oxidant", "Core levels after adsorption of N2O on bare oxides, changing the oxide", "Core levels after adsorption of N2O on α-Al₂O₃(0001), changing how the surface is ended"], "slab": "The slab was cut from the bulk crystal, with 4 Al–O₃–Al layers, of which the lowest is held. Its back is bare and relaxed. Here its cell has 56 Al, 85 O and 2 N in all, on 1.37 nm², which makes 0.73 of the added species per nm².", "definition": "A binding energy is the energy that takes one electron out of that atom's core shell, with the other electrons relaxed and the nuclei held, as in the main line of an X-ray photoelectron spectrum (XPS). It counts from the clean face's vacuum level, with the substrate's own lines held where they are on the clean face, as spectra are aligned in practice. A measured spectrum counts from the sample's Fermi level, and so lies several eV lower, so it's the distances between the lines here, the substrate's included, that compare with one. A shift is this line less the other, so that a positive one is a higher binding energy. Its initial-state part is the change in the depth of the shell's Kohn–Sham level without a hole, and its final-state part is the rest, which is negative where the hole is better screened. Satellites, multiplets and vibrations are left out.", "method": "Plane-wave PAW DFT in VASP 6.6.1, in r²SCAN, HSE06 and PBEsol, all on that one structure, with a cutoff of 450 eV, real-space projectors, Gaussian smearing of 0.05 eV, the Γ point, and the Coulomb kernel cut off across the vacuum. The PAW files are Al_GW, O and N_GW. Each energy is the difference of two self-consistent total energies, with and without the hole (ΔSCF). The hole is spherical and has no spin, and the rest of the core is frozen. The runs have no spin. The electron leaves the slab. Our own classical correction turns the thin slab, with a hole in every cell, into a thick solid with one hole. It treats the hole as a charge in a layered dielectric (after Komsa and Pasquarello, Phys. Rev. Lett. 110, 095505, 2013), whose permittivity is the slab's own answer to a field in r²SCAN. With a hole the bands' fillings are held, with few or no empty bands, so VASP's warnings of too few bands and of their order are expected. The energy is minimised until a step gains under 3 meV, or for at most 16 steps (twice, if those still gain over 30), in PBEsol from the ground state's orbitals, and then in each other functional from the last one's. That aims at the state which grows out of the ground state, though where the hole pulls an empty level down, electrons can drift into it. Charges are Bader's, from critic2, and count the hole's own. They're only a rough guide to a shift, since a hole makes its atom's basin swell, and the border between two atoms of one element moves easily. So a species' gain of Bader electrons overstates what the hole draws from the slab, most of all where its atom is bonded to the surface. A bond here is a distance within about 0.4 Å of the sum of two covalent radii.", "scale": "The calculation gives only differences, so each functional is made to match one measured line of each element, which no shift depends on: O 1s at 539.9 eV in H2O gas (as given by Ozaki et al., 2016); N 1s at 405.52 eV in NH3 gas (as given by Jana and Herbert, 2023); Al 2p3/2 at 72.7 eV from the Fermi level in aluminium (as given by Preobrajenski et al., 2021), with HSE06 made to match r²SCAN on AlCl3 gas instead. ", "known_errors": "Our lab check was on OH, water and small molecules on oxides, half of them on TiO₂. r²SCAN missed 14 measured shifts between two lines of one element in one sample by 0.30 eV on average, or 11% of their mean size (HSE06 by 0.31 eV and PBEsol by 0.29 eV), and by 1.1 at most, and had the right sign in 14 of the 14 of 0.2 eV or more. It missed 4 distances between lines of unlike elements by 0.34 eV on average, or 0.16% (HSE06 by 0.26 eV and PBEsol by 0.53 eV), and by 0.5 at most. That met our own marks. The scale of Al is set in a metallic crystal, and carries over to other materials less well. On such scales r²SCAN's binding energies of gases were off from measurements by -0.1 to +0.1 eV for Sn, -1.2 to -0.3 eV for Ti, -1.1 to -0.3 eV for Cr, +0.3 to +0.4 eV for Fe and +0.2 to +0.9 eV for Co (at most 0.3%), and no other element was tested. A distance between such a line and another element's has that error too, and shifts between like compounds should be surer. On the molecules by which we chose the PAW files, r²SCAN's shifts differed on average from those of all-electron PySCF, whose whole core relaxes, by 0.03 eV for O (2%; 8 molecules; 0.05 eV in the final-state part alone), 0.04 eV for N (1%; 8 molecules; 0.02 eV in the final-state part alone) and 0.15 eV for Al (6%; 6 molecules; 0.09 eV in the final-state part alone). In tests on a few insulators and semiconductors, a line moved by 0.03 eV on average and 0.16 at most with the holes twice as far apart, at the same coverage (21 holes, in PBEsol); by 0.03 eV on average and 0.10 at most with a thicker slab (9 holes, in PBEsol); by 0.01 eV on average and 0.08 at most with a finer k-mesh (15 holes, in PBEsol); by 0.03 eV on average and 0.13 at most with a cutoff of 600 eV and exact projectors (9 holes, in r²SCAN). Between our thin slabs of one compound, the distance of the substrate's own lines from each other varies by up to about 0.4 eV (0.7 in SrTiO₃). No shift of a surface species from a free molecule was checked against measurements, and such a one also has the error of the face's vacuum level. The lines are for this coverage, and include the field of the species in the other cells. In three PBEsol tests outside metals, a quarter of the coverage moved a line by 0.14 to 0.37 eV, or 14 to 27% of the species' change to the vacuum level. A line also depends on its structure: bonds 0.02 Å shorter moved one molecule's Hf 4f by 0.22 eV.", "substrate": {"about": "Its own lines are of a hole on one atom near the clean slab's middle, which is only 3 Å under its outermost atoms, moved by their initial-state shifts to the mean of that element's atoms there.", "binding_energy_eV": {"Al 2p3/2": {"r²SCAN": 78.69, "HSE06": 78.57, "PBEsol": 78.47}, "O 1s": {"r²SCAN": 535.34, "HSE06": 535.24, "PBEsol": 535.46}}, "electronic_permittivity_in_the_slab's_middle_in_r²SCAN": 3.2, "change_of_the_vacuum_level_from_the_clean_face's_in_r²SCAN_eV": -0.36}, "lines": [{"line": "O 1s", "atom": "O1", "which_is": "O in N2O, bonded to N, and to Al of the surface", "atoms_like_it_with_itself": 1, "bond_lengths_ang": {"N": [1.2], "surface Al": [2.04]}, "height_over_the_clean_face's_outermost_heavy_atom_ang": 2.2, "rerun": "So r²SCAN and HSE06 were run again from r²SCAN's own ground state, which stops sooner, with less of that transfer, and those are the values here. Where a transfer is real, the first value may be the better one. PBEsol's correction for the images takes the new dipole too. At first r²SCAN gave 541.62 eV.", "doubt": "Its energy was slow to settle, probably as electrons drifted into a level that the hole pulls down. So every functional's value may include some or all of that transfer, and a measured line may be split, or lie higher. ", "binding_energy_eV": {"r²SCAN": 541.79, "HSE06": 541.78, "PBEsol": 541.62}, "shifts": [{"from": "the substrate's own line", "eV": {"r²SCAN": 6.45, "HSE06": 6.55, "PBEsol": 6.16}, "initial-state_part_in_r²SCAN_eV": 5.49, "final-state_part_in_r²SCAN_eV": 0.96}, {"from": "free N2O's O bonded to N", "eV": {"r²SCAN": -0.02, "HSE06": 0.1, "PBEsol": -0.2}, "initial-state_part_in_r²SCAN_eV": 1.55, "final-state_part_in_r²SCAN_eV": -1.57}], "in_r²SCAN": {"bader_charge_without_and_with_the_hole_e": [-0.48, -0.3], "species'_gain_of_bader_electrons_with_the_hole": 0.3, "correction_for_the_hole's_images_already_included_eV": 2.41}}, {"line": "N 1s", "atom": "N2", "which_is": "N in N2O, bonded to N and O", "atoms_like_it_with_itself": 1, "bond_lengths_ang": {"N": [1.11], "O": [1.2]}, "height_over_the_clean_face's_outermost_heavy_atom_ang": 2.5, "binding_energy_eV": {"r²SCAN": null, "HSE06": null, "PBEsol": null}}, {"line": "N 1s", "atom": "N3", "which_is": "N in N2O, bonded to N", "atoms_like_it_with_itself": 1, "bond_lengths_ang": {"N": [1.11]}, "height_over_the_clean_face's_outermost_heavy_atom_ang": 2.8, "binding_energy_eV": {"r²SCAN": null, "HSE06": null, "PBEsol": null}}, {"line": "Al 2p3/2", "atom": "Al4", "which_is": "surface Al bonded to 3 O, and to O of the species", "atoms_like_it_with_itself": 1, "bond_lengths_ang": {"O": [1.7, 1.7, 1.71], "species O": [2.04]}, "height_over_the_clean_face's_outermost_heavy_atom_ang": 0.2, "binding_energy_eV": {"r²SCAN": 78.96, "HSE06": 78.88, "PBEsol": 78.84}, "shifts": [{"from": "the substrate's own line", "eV": {"r²SCAN": 0.26, "HSE06": 0.31, "PBEsol": 0.36}, "initial-state_part_in_r²SCAN_eV": -0.18, "final-state_part_in_r²SCAN_eV": 0.44}], "in_r²SCAN": {"bader_charge_without_and_with_the_hole_e": [2.47, 2.95], "correction_for_the_hole's_images_already_included_eV": 2.2}}], "agreement_of_the_functionals": {"shifts_whose_sign_they_agree_on": 2, "shifts_whose_sign_they_disagree_on": 1, "their_mean_span": "0.26 eV, or 12% of the shifts' mean size"}, "clean_face's_top_atoms'_binding_energies_in_r²SCAN_eV": ["Al bonded to 3 O, 0.0 Å deep: 79.04", "O bonded to 3 Al, 0.1 Å deep: 535.48", "Al bonded to 6 O, 1.0 Å deep: 78.19", "Al bonded to 6 O, 1.3 Å deep: 78.65"], "structure": {"about": "In Å, with z along the outward normal. The atoms with lines are numbered, and the rest of the species and the slab's nearest atoms follow.", "cell_ang": [[12.576, 0.0, 0.0], [-6.288, 10.891, 0.0], [0.0, 0.0, 20.0]], "atoms": ["O1 0.00 0.00 0.00", "N2 0.07 1.17 0.28", "N3 0.13 2.24 0.58", "Al4 -0.08 -0.36 -2.01", "O 1.47 -0.95 -2.37", "O -1.37 -1.42 -2.36", "O -0.36 1.28 -2.38", "Al -0.98 -2.94 -3.22", "Al 2.60 0.15 -3.22", "O -1.60 0.27 -4.52", "O 0.13 -1.99 -4.51", "O 1.22 0.64 -4.52", "Al -1.87 1.70 -3.23", "O 0.54 -3.37 -2.35", "O 2.20 1.68 -2.33", "O -2.99 0.61 -2.34", "Al 1.70 -2.42 -3.50", "Al -2.76 -0.88 -3.50", "Al 0.81 2.22 -3.51", "O 0.59 3.71 -2.35", "Al -0.08 -0.36 -5.38"]}, "run_times": ["the ground state of a slab in VASP, in PBEsol and then r²SCAN and then HSE06, with its answer to a field (143 atoms): 1,137 s on 16 vCPUs (Intel Xeon).", "a core hole of a slab in VASP, in PBEsol and then r²SCAN and then HSE06, 4 runs (143 atoms): 1,178 to 1,930 s each on 16 vCPUs (AMD EPYC, Intel Xeon).", "a core hole of a slab in VASP, in r²SCAN and then HSE06 (143 atoms): 1,044 s on 16 vCPUs (AMD EPYC)."]}